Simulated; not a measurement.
{"property": "capture of carriers at a defect's level", "host": "β-Ga₂O₃", "formula": "Ga2O3", "space_group": "C2/m", "defect": "F on a site of O next to an interstitial O", "symbol": "F_O–O_i", "level": "(0/-1)", "lies_on": "site 1 of O's 3 kinds (3 Ga at a mean 1.91 Å in the crystal)", "series": ["Capture at the levels of F_O–O_i in β-Ga₂O₃", "Capture at the (0/-1) level of F_O in β-Ga₂O₃, alone and with a neighbouring defect", "Capture at the (0/-1) level of O_i in β-Ga₂O₃, alone and with a neighbouring defect"], "method": "Every value is calculated by DFT, and not measured, in our plane-wave PAW DFT code. Each is under its method's name: the screened hybrid HSE06; DD-r²SCAN, which is r²SCAN with a share of 1/ε∞ = 0.265 of unscreened exact exchange; the middle-range hybrid HISS; or plain r²SCAN, whose gap is too narrow. The cell has 170 sites, on r²SCAN's lattice, with one mean-value k-point and smooth cutoffs centred on 510 eV (HSE06 and HISS) and 570 eV (DD-r²SCAN and r²SCAN). Each charge's start came from a search of many sites, shapes and spins in r²SCAN and HSE06, on an earlier build. HSE06 relaxed those starts. To find two states that a downhill path joins, one charge's structure is then given the other charge and relaxed. Each method relaxed both states at those spins, and followed each along the line through the minima, with closed shells kept unpolarised. Lower electronic states were searched for at both minima's structures, and not at the other points. The points take a looser SCF tolerance than the default, which moved a test's energy by under 0.2 meV. Where the carrier leaves its orbital on the defect, the difference of the two curves is extended as a straight line. Levels have Kumagai and Oba's correction (Phys. Rev. B 89, 195205), and count from that method's own band edges. The ions beyond the cell are added, as a second vibration that a point charge displaces, to the relaxation energies, Huang–Rhys factors, light, barriers and cross-sections. Cross-sections follow Alkauskas, Yan and Van de Walle (Phys. Rev. B 90, 075202), on each method's anharmonic curves. All take HSE06's electron–phonon coupling with the bands within 26 meV of the edge, uncorrected for the cell's charge, and a point charge's Sommerfeld factor at HSE06's harmonic mean mass. That analysis is by our own code. There is no spin–orbit coupling, dispersion term, vibrational entropy or narrowing of the gap by vibrations.", "lab_check": {"result": "This kind missed most of the marks that were set before it was compared with measurements. Only its levels passed. The figures are HSE06's, mostly for Si, Ge and GaN, and no gate oxide or silicon nitride was checked.", "levels": "Passed in HSE06 and DD-r²SCAN, and missed in the other two. 55 of 57 were found, and missed by 0.13 eV on average (10% of the gap), and by up to 0.67. DD-r²SCAN's missed by 0.13, HISS's by 0.18 and r²SCAN's by 0.28. Differences within a host missed by 0.14 eV, which is 90% of their mean size, though those over 0.2 eV had the right sign in 93% of pairs. The only three in oxides (Ga₂O₃ and ZnO) were all about 0.4 eV too shallow (34 to 71% of their depth). HSE06's gaps of GaN and AlN are 8% too narrow, and the other hybrids' 5 to 16% too wide. Oxides' gaps may be further off.", "relaxation_energies": "Missed. 20 were too large by 0.17 eV on average (53% of the measured mean), as an offset and not a factor, and the other hybrids' were larger still. In GaN about 0.07 eV of that comes from how the measured ones are defined. Changes within a host were good to 28%, and those over 0.1 eV had the right sign in 96% of pairs. Ten phonon energies were 37% too low, largely as they leave out the ions beyond the cell.", "light": "Missed. All 16 energies were too low, by 0.45 eV on average (17%; DD-r²SCAN's missed by 12% and HISS's by 11%) and by up to 1.3 in ZnO, though changes over 0.2 eV within a host all had the right sign. Ten widths in GaN were within 11% on average, but their order was unreliable.", "cross_sections": "Missed badly. 30 of 44 got a value. The 16 that release under three times their relaxation energy were off by a median factor of 10, and by up to 10⁵. The other 14 were off by a median factor of about 6,000, and by up to 10¹⁰ or more, nearly all too low, as were all 7 at attractive centres.", "barriers": "Missed. The cross-sections' own had a value for only 11, which missed by 0.02 eV on average, or as much as their size. Of the 16 classical barriers on the curves, 8 were under 0.1 eV, and the rest were 0.12 to 2.3 eV. So a high barrier or a small cross-section here doesn't show that the real capture is slow."}, "known_error": "A random sample, of 69 levels of 25 defects, was repeated in HSE06 in a cell about twice as large, at one k-point. In gaps over 2 eV the levels moved by 0.3% of the gap on average, the relaxation energies by 1.5% of their mean and the barriers by 5% of theirs. In narrower gaps those were 1.3%, 7% and 27%, the last mostly in a few cases. Cross-sections typically moved under twofold, but at worst by over 10⁵ (in Ge). By the later, fuller set of those repeats, about one in nine distances between the minima, and one in seven Huang–Rhys factors, moved by 10% or more. Searching 26 crossings in all coordinates changed their barriers by about 20% of their mean, and lowered 5 by over 0.1 eV. In a small cell, VASP's HSE06 repeated 172 sums of the two relaxation energies to 0.3% of their mean in the wider gaps, and to 0.5% in the narrower. In one more it ended in another electronic state, and was 55% higher. A barrier that rests on an extended curve is rough. Searching 61 defects again, with three times the random moves, found a lower state at 7 of their 183 stable charges (4%).", "definitions": "Q is the mass-weighted distance along the straight line from the higher charge's minimum (x = 0) to the lower's (x = 1). A charge's relaxation energy is its energy at the other's structure above its own minimum. Its phonon energy is from the cell's curvature along Q about that minimum, and its Huang–Rhys factor counts the phonons in its relaxation. A barrier on the curves is the least classical energy at which the two states meet, with the carrier at its band's edge. Tunnelling or a crossing off the line can make a real activation energy far lower, and a repulsive centre's field adds to it. Marcus's is (released − λ)²/4λ, for the mean relaxation energy λ, where the two are within twofold. A capture is inverted if it releases more than the final charge's relaxation energy. Light's energies are vertical ones, between the level and that band's edge. They're given where they lie in the gap and both charges keep the carrier on the defect, and don't show that it glows. A width is at half height, for a Gaussian. It takes one vibration along the line for all those in the cell, and so is narrower than they would give wherever soft and stiff ones both take part. A cross-section is for direct capture by many phonons alone, into one final structure, and is the coefficient over √(3kT/m), with the density-of-states mass. It leaves out capture through excited or hydrogen-like states, other vibrations, Auger capture and light, so a real one can be far larger. The carrier is taken to be in its band, though many oxides trap holes by themselves. A host's atom between the sites, with an empty site beside it, has sometimes just swung aside by about 1 Å, with its bonds whole. A small v is a vacancy.", "notes_with_values_in_HSE06_unless_they_name_another_method": ["In this host HSE06 traps a hole with no defect, about 0.24 eV from its band's edge. So a defect binds one only by as much as its level is deeper than that.", "Some of these results are doubtful; see the notes after them."], "band_gap_eV": {"HSE06": 4.21, "DD-r²SCAN": 5.54, "HISS": 5.39, "r²SCAN": 3.02}, "level_above_valence_band_eV": {"HSE06": 1.45, "DD-r²SCAN": 2.19, "HISS": 2.02, "r²SCAN": 0.68}, "distance_between_the_minima_u½Å": {"HSE06": 2.66, "DD-r²SCAN": 2.74, "HISS": 2.76, "r²SCAN": 2.57}, "longest_move_of_an_atom_Å": {"HSE06": 0.21, "DD-r²SCAN": 0.18, "HISS": 0.18, "r²SCAN": 0.21}, "part_of_each_relaxation_energy_from_ions_beyond_the_cell_eV": 0.3, "states": [{"charge": 0, "net_spin_μB": 1, "structure_in_HSE06": "One F lies between the sites, with 5 O at 1.92 to 2.45 Å and 2 Ga at 2.04 Å.", "relaxation_is_a_rough_one_from_an_extended_curve_in": "r²SCAN", "relaxation_energy_eV": {"HSE06": 1.43, "DD-r²SCAN": 1.65, "HISS": 1.72, "r²SCAN": 1.26}, "phonon_energy_meV": {"HSE06": 42, "DD-r²SCAN": 41, "HISS": 42, "r²SCAN": 39}, "Huang_Rhys_factor": {"HSE06": 31.0, "DD-r²SCAN": 36.0, "HISS": 38.0, "r²SCAN": 28.0}}, {"charge": -1, "net_spin_μB": 0, "structure_in_HSE06": "One F lies between the sites, with 2 Ga at 1.93 Å and 6 O at 2.26 to 2.44 Å.", "relaxation_energy_eV": {"HSE06": 1.9, "DD-r²SCAN": 1.92, "HISS": 1.98, "r²SCAN": 1.69}, "phonon_energy_meV": {"HSE06": 42, "DD-r²SCAN": 42, "HISS": 42, "r²SCAN": 41}, "Huang_Rhys_factor": {"HSE06": 42.0, "DD-r²SCAN": 42.0, "HISS": 43.0, "r²SCAN": 38.0}}], "electron_capture": {"reaction": "F_O–O_i(0) + e⁻ → F_O–O_i(-1)", "centre": "neutral", "energy_released_eV": {"HSE06": 2.76, "DD-r²SCAN": 3.35, "HISS": 3.37, "r²SCAN": 2.34}, "barrier_on_the_curves_eV": {"HSE06": 0.08, "r²SCAN": 0.05}, "Marcus's_barrier_eV": {"HSE06": 0.18, "DD-r²SCAN": 0.35, "HISS": 0.31, "r²SCAN": 0.13}, "emitted_light_eV": {"HSE06": 0.86, "DD-r²SCAN": 1.43, "HISS": 1.39, "r²SCAN": 0.65}, "its_width_at_0_K_eV": {"DD-r²SCAN": 0.74, "HISS": 0.75}, "absorbed_light_that_frees_the_carrier_eV": {"HSE06": 4.19, "DD-r²SCAN": 5.0, "HISS": 5.09}, "doubts_on_the_cross_section": "In r²SCAN the curves cross close to the minimum at which the coupling was taken, where a coupling that is linear in the move vanishes, so the cross-section may be off tenfold or more, mostly by being too small.", "direct_multiphonon_cross_section_at_300_K_cm²": {"HSE06": 4e-17, "DD-r²SCAN": 1.8e-18, "HISS": 2.9e-18, "r²SCAN": 7.3e-17}, "its_range_among_the_hybrids_in_decades": 1.3, "in_HSE06": {"coupling_eV_per_u½Å": 0.045, "coupling_taken_at": "F_O–O_i(0)", "Sommerfeld_factor_at_300_K": 1.0, "coefficient_at_300_K_cm³_per_s": 9e-10, "cross_section_cm²": {"150 K": 3.1e-17, "450 K": 5.3e-17}, "its_activation_energy_near_300_K_eV": 0.02}}, "hole_capture": {"reaction": "F_O–O_i(-1) + h⁺ → F_O–O_i(0)", "centre": "attractive", "energy_released_eV": {"HSE06": 1.45, "DD-r²SCAN": 2.19, "HISS": 2.02, "r²SCAN": 0.68}, "barrier_rests_on_an_extended_curve_in": "HSE06, DD-r²SCAN, HISS and r²SCAN", "barrier_on_the_curves_eV": {"HSE06": 0.0, "DD-r²SCAN": 0.06, "HISS": 0.02, "r²SCAN": 0.07}, "Marcus's_barrier_eV": {"HSE06": 0.01, "DD-r²SCAN": 0.02, "HISS": 0.0, "r²SCAN": 0.11}, "emitted_light_eV": {"DD-r²SCAN": 0.55, "HISS": 0.3}, "absorbed_light_that_frees_the_carrier_eV": {"HSE06": 3.35, "DD-r²SCAN": 4.11, "HISS": 4.0, "r²SCAN": 2.37}, "doubts_on_the_cross_section": "A value over 1.1e-14 cm² passes what s-wave scattering allows at 300 K, so it only shows that the capture is very fast.", "direct_multiphonon_cross_section_at_300_K_cm²": {"HSE06": 1.6e-13, "DD-r²SCAN": 4.1e-14, "HISS": 1.2e-13, "r²SCAN": 1.2e-14}, "its_range_among_the_hybrids_in_decades": 0.6, "in_HSE06": {"coupling_eV_per_u½Å": 0.015, "coupling_taken_at": "F_O–O_i(0)", "Sommerfeld_factor_at_300_K": 28.0, "coefficient_at_300_K_cm³_per_s": 9.4e-07, "cross_section_cm²": {"150 K": 3.5e-13, "450 K": 9.1e-14}, "its_activation_energy_near_300_K_eV": -0.03}}, "agreement_between_methods": {"the_level_lies": {"in the gap's lower half": "HSE06, DD-r²SCAN, HISS and r²SCAN"}, "the_lower_barrier_on_the_curves_is": {"the hole's": "HSE06, DD-r²SCAN and HISS", "neither, within 0.05 eV or both too high": "r²SCAN"}, "the_electron's_capture_is": {"inverted": "HSE06, DD-r²SCAN, HISS and r²SCAN"}, "the_hole's_capture_is": {"inverted": "HSE06, DD-r²SCAN and HISS", "not inverted": "r²SCAN"}, "range_of_λ_among_the_hybrids_as_percent_of_its_mean": 10}, "atoms_in_HSE06": {"orbital_that_takes_the_carrier": "By Löwdin's projections at x = 0.5 and one k-point, which can make like atoms differ, it has 65% on O1 (mostly p) and 16% on F1 (mostly p), and 1% on the half of the atoms that is furthest from the defect.", "bonds_and_near_distances_that_change_most_Å_from_0_to_-1": ["F1–O1 1.92 → 2.26", "Ga4–O1 2.052 → 1.929", "Ga3–O1 2.048 → 1.928", "Ga1–F1 2.041 → 1.931", "Ga2–F1 2.043 → 1.933", "Ga5–O1 1.917 → 1.822", "Ga4–O9 1.981 → 2.070"], "columns": "atom | place at x = 0, in Å from the defect's middle | move to x = 1, in Å | moments at x = 0 and 1, in μB | Bader charges likewise", "nearest_atoms": ["F1 | 0.00 0.00 0.00 | 0.14 0.00 0.04 | 0.21 0.00 | -0.69 -0.82", "O1 | -1.92 0.00 -0.04 | -0.20 0.00 0.05 | 0.69 0.00 | -0.84 -1.31", "Ga1 | 1.32 1.48 0.48 | 0.01 -0.03 0.00 | 0.00 0.00 | 2.02 2.03", "Ga2 | 1.32 -1.48 0.49 | 0.01 0.03 0.00 | 0.00 0.00 | 2.02 2.03", "O2 | 1.08 -1.60 -1.35 | 0.02 -0.02 -0.01 | 0.00 0.00 | -1.33 -1.34", "O3 | 1.07 1.60 -1.35 | 0.02 0.02 -0.01 | 0.00 0.00 | -1.33 -1.34", "O4 | 0.00 1.58 1.87 | 0.00 0.00 0.00 | 0.00 0.00 | -1.34 -1.34", "O5 | -0.01 -1.58 1.87 | 0.00 0.00 0.00 | 0.00 0.00 | -1.33 -1.34", "O6 | 2.38 0.00 0.83 | 0.06 0.00 0.02 | 0.01 0.00 | -1.34 -1.34", "Ga3 | -1.91 1.60 1.24 | 0.00 -0.06 -0.08 | 0.00 0.00 | 2.05 2.04", "Ga4 | -1.92 -1.60 1.24 | -0.01 0.07 -0.08 | 0.00 0.00 | 2.05 2.04", "Ga5 | -2.05 0.00 -1.96 | 0.01 0.00 0.14 | 0.01 0.00 | 1.98 1.98", "O7 | -3.80 1.53 0.82 | -0.05 0.07 0.09 | 0.02 0.00 | -1.33 -1.34", "O8 | -3.80 -1.53 0.82 | -0.05 -0.07 0.09 | 0.02 0.00 | -1.33 -1.34", "O9 | -2.06 -3.07 2.56 | 0.00 0.00 -0.02 | 0.00 0.00 | -1.35 -1.35"]}, "curves_in_HSE06": {"columns": "x | Q in u½Å | the cell's energy in eV above its own minimum, of F_O–O_i(0) | of F_O–O_i(-1). Brackets mark a point that the curve leaves out, as one charge's electrons are changing their state there or before it, and a dash one that wasn't obtained.", "points": ["-1.16 | -3.08 | 2.635 | –", "-0.88 | -2.35 | 1.430 | (5.719)", "-0.60 | -1.61 | 0.624 | 4.311", "-0.32 | -0.84 | 0.161 | 2.862", "0.00 | 0.00 | 0.000 | 1.600", "0.25 | 0.67 | 0.090 | 0.880", "0.50 | 1.33 | 0.341 | 0.383", "0.75 | 2.00 | 0.720 | 0.094", "1.00 | 2.66 | (1.134) | 0.000", "1.30 | 3.47 | (1.387) | 0.135", "1.64 | 4.37 | – | 0.596", "1.98 | 5.28 | – | 1.399", "2.34 | 6.24 | – | 2.602"]}, "host_crystal": {"primitive_cell_Å": ["0.0000 3.0398 0.0000", "-1.3888 0.0000 5.6410", "6.1283 -1.5199 0.0022"], "supercell_matrix": [[-2, -2, -1], [-4, 1, 0], [1, -1, -2]], "nearest_image_Å": 12.6, "means_over_directions_in_r²SCAN": {"optical_permittivity": 3.78, "static_permittivity": 11.0, "mean_longitudinal_optical_phonon_meV": 80}, "masses_of_one_band_and_valley_in_HSE06": {"electron": {"density_of_states": 0.27, "harmonic_mean": 0.27}, "hole": {"density_of_states": 3.7, "harmonic_mean": 3.6}}}, "notes_on_the_results": {"notes_with_values_in_HSE06_unless_they_name_another_method": ["In F_O–O_i(0), F has left its site.", "F_O–O_i(0) is never the lowest charge if another defect of the same atoms counts at -1 (a negative U), by at least 0.52 eV: +1 and -1 are equal at 1.97 eV from the valence band's edge.", "In F_O–O_i(-1), F has left its site.", "In HSE06 the carrier changes its orbital on the defect between the minima. The curves keep to one orbital, so barriers beyond that change are less sure."]}, "run_times": ["HSE06 relaxation and search for lower electronic states in our DFT code, 3 runs (171 atoms): 23 to 37 s each on one H100.", "HSE06 in our DFT code: both charges' relaxations, the points of both curves, and the searches for lower electronic states (171 atoms): 212 s on one H100.", "HSE06 relaxation of the perfect supercell, and band edges in the primitive cell, in our DFT code (170 atoms): 19 s on one H200.", "HSE06 electron–phonon couplings with the band edges in our DFT code (171 atoms): 158 s on one H100.", "DD-r²SCAN in our DFT code: both charges' relaxations, the points of both curves, and the searches for lower electronic states (171 atoms): 281 s on one H100.", "DD-r²SCAN relaxation of the perfect supercell, and band edges in the primitive cell, in our DFT code (170 atoms): 23 s on one H200.", "HISS in our DFT code: both charges' relaxations, the points of both curves, and the searches for lower electronic states (171 atoms): 240 s on one H100.", "HISS relaxation of the perfect supercell, and band edges in the primitive cell, in our DFT code (170 atoms): 51 s on one H200.", "r²SCAN in our DFT code: both charges' relaxations, the points of both curves, and the searches for lower electronic states (171 atoms): 907 s on 32 vCPUs (Intel Xeon 6975P-C).", "r²SCAN relaxation of the perfect supercell, and band edges in the primitive cell, in our DFT code (170 atoms): 30 s on 32 vCPUs (AMD EPYC)."]}